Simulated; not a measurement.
{"formula": "Na2YTiS4", "space_group": "P2/m", "property": "orbital make-up of the electronic states", "method": {"name": "r²SCAN, with Löwdin's projections of the states", "program": "our DFT code", "known_error": "In our tests on 61 crystals, our DFT code and VASP agreed within 0.05 eV on a centre and 1 point on a share nine times in ten, but another choice of orbitals often changes a share by 10 to 60% of itself, and typically moves a centre by 0.1 eV, or by 0.3 for an early metal's d and 0.7 for a metal's p."}, "notes": ["Our DFT code projects the states on free atoms' orbitals, made orthogonal by Löwdin's method, and our own script averages over energy, so counts and shares are approximate.", "A shell's centre is the mean energy of the middle 80% of its filled states, over all its element's atoms, and its marks are the means around their 10% and 90% points. Its count includes its share of the bonds, so a formally empty shell has one too.", "Energies are from the valence-band top, and states are counted down to −17 eV. A shell may have gaps between its marks, so its centre is a mean and needn't be a level. Weight in a distant band can pull a mark far out, and the centre too.", "The shares of the highest filled and the lowest empty state are means over any states that are degenerate with them. Those within 0.3 eV can differ, since a flatter band nearby can outweigh that state.", "The rest of the states lies in shells that aren't named, such as most elements' outer s, or in no orbital, as between the atoms. Most metals' empty p shells aren't projected on, so their neighbours' counts and shares take in part of that weight.", "The d shell of Y is wide enough to take in part of the neighbours' states, so its weight in the filled states can be too high.", "The remaining notes are on the crystal's structure and ground state.", "r²SCAN can choose the wrong magnetic order, or give one to a crystal that really has none."], "caution": "The crystal's structure or ground state is in some doubt; see the notes after the results.", "values": {"filled_shells": {"Y 4d": {"electrons_per_atom": 1.8, "centre_eV": null, "lower_mark_eV": null, "upper_mark_eV": -2.7}, "Ti 3d": {"electrons_per_atom": 2.5, "centre_eV": -2.6, "lower_mark_eV": null, "upper_mark_eV": -0.2}, "S 3p": {"electrons_per_atom": 4.9, "centre_eV": -3.4, "lower_mark_eV": -4.7, "upper_mark_eV": -2.2}}, "shares_within_0.3_eV_of_the_valence_band_top_percent": {"Ti 3d": 82, "S 3p": 13, "Y 4d": 2, "the rest": 3}, "shares_within_0.3_eV_of_the_conduction_band_bottom_percent": {"Ti 3d": 73, "Y 4d": 11, "S 3p": 9, "the rest": 7}, "shares_of_the_highest_filled_state_percent": {"Ti 3d": 77, "S 3p": 21, "the rest": 2}, "shares_of_the_lowest_empty_state_percent": {"Ti 3d": 64, "Y 4d": 19, "S 3p": 7, "the rest": 9}, "other_spins_edge_below_the_valence_band_top_eV": 1.49, "other_spins_edge_above_the_conduction_band_bottom_eV": 0.44, "top_and_bottom_have_opposite_spins": false}, "structure": {"cell": {"a": 6.572, "b": 3.823, "c": 6.959, "beta": 108.43}, "sites": [["Na", "1a", 0, 0, 0], ["Na", "1e", 0.5, 0.5, 0], ["Y", "1f", 0, 0.5, 0.5], ["Ti", "1g", 0.5, 0, 0.5], ["S", "2m", 0.2602, 0, 0.7255], ["S", "2n", 0.2793, 0.5, 0.2855]], "relaxed_in": "r²SCAN", "starting_structure": "a calculated one from the Alexandria database"}, "ground_state": {"method": "r²SCAN", "program": "our DFT code", "energy_above_hull_meV_per_atom": 46, "magnetic_order": "ferromagnetic", "kind_of_order_is_decided_in_this_method": false}, "notes_on_the_results": {"notes": ["Part of Y 4d lies far down, among the s bands, which pull its lower mark down to −13.1 eV, and can pull its centre too, which comes out at −4.84 eV, so neither is given as a value.", "Part of Ti 3d lies far down, among the s bands, which pull its lower mark down to −6.5 eV, so that isn't given as a value.", "The remaining notes are on the crystal's structure and ground state.", "The magnetic order is undecided, since the lowest states are too close to rank with confidence.", "The gap depends on the order: in r²SCAN and on the same k-points, another state, with opposed spins and no net moment, has a gap that is 0.11 eV wider.", "Calculated moments can open a gap as narrow as this crystal's in one that is really a metal, as r²SCAN's do in TaSe₂, though a real gap may also be wider."]}, "run_times": {"this_property": ["Our DFT code, r²SCAN single point with density of states (8 atoms, 560 k-points, 1,890-point k-mesh for the density of states, spin-polarised): 99 s on 16 vCPUs (Intel Xeon)."]}}